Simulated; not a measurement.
{"material": "ScP on c-BN(110)", "family": "contacts to nitride semiconductors", "design": {"semiconductor": "c-BN", "face": "(110)", "contact": "ScP"}, "name": "ScP on c-BN(110)", "semiconductor": "c-BN", "semiconductor_face": "(110)", "contact": "ScP", "contact_structure": "relaxed from COD 2310238", "contact_space_group": "Fm-3m", "spin": "none, so any magnetic order is left out", "terminating_element": null, "segregated_element": null, "method": "Periodic cells of alternating semiconductor and contact, each with two interfaces and its own orientation of the contact, which takes the strain. The learned potential PET-MAD chose each cell's endings and arrangement. Our DFT code then relaxed all but the semiconductor's middle in r²SCAN (PAW, 480 eV). A barrier joins r²SCAN's Fermi level to the bulk's HSE06 band edges through the electrostatic potential in that middle, with spin–orbit coupling in the valence edge. It and the interface energy are means of the cell's two interfaces. The interface energy is against the bulk semiconductor and the strained contact, whose strain energy is the learned potential's, at the chemical potentials given, which are in the middle of any range that is left free, and against the pure element for any added atoms. That with no reservoir has each cell at the potentials that favour it least, of those that the two crystals allow. A relaxation has settled once its forces are under 0.12 eV/Å and the next step promises under 0.03 eV, or once they are under 0.35 eV/Å and two steps have gained under 0.03 eV.", "check_against_measurements": {"summary": "This method failed its comparison with measurements on such contacts. Against published electron barriers of 13 contacts on GaN and AlN, it was 1.16 eV off (root mean square), though studies of n-type and p-type layers differ by more than that among themselves. Within one study, the difference between two contacts was 1.00 eV off, which is worse than the 0.42 eV of predicting none. AlGaN₂, BN, most compounds and interface energies are unchecked. That comparison came before the search was made to favour stoichiometric faces, and a rerun of most of its cases was still worse than predicting none. The calculated gaps of GaN and AlN are 3.15 and 5.61 eV, against a measured 3.43 (Liu et al., MRS Proceedings) and 6.02 (Physical Review B 82, 075208, 2010). So these values are this method's, and aren't known to be a real contact's.", "properties": {}}, "notes": ["with one cell, the barrier is that of the arrangement found, and another search could give a different one", "every interface is clean and at 0 K; the search lets the outer 3 to 4 Å of each crystal mix, which for a reactive metal can take up most or all of the contact, as that may be only 11 Å thick", "the search is short and can miss the lowest arrangement, and the barriers have no image lowering or band bending", "the k-mesh is shifted to leave out the zone's centre, so states at a band's very edge aren't sampled; a negative barrier means that the Fermi level lies in the band, and its size is rough", "VASP supplied the band edges' small steps from the k-mesh to the true extrema, and the spin–orbit shift", "in choosing the cells, any more or less N than a stoichiometric face has was priced at whichever end of the semiconductor's range of chemical potentials favours it least"], "electron_barrier_eV": 3.27, "hole_barrier_eV": 2.51, "hse06_band_gap_eV": 5.78, "interface_energy_J_per_m2": 2.83, "interface_energy_with_no_reservoir_J_per_m2": 2.83, "values_are": "means over the cells", "cells_without_a_result": 0, "barrier_standard_error_eV": 0.27, "barrier_standard_error_is": "from the 0.27 eV by which such a contact's cells usually scatter", "chemical_potentials_against_the_elements_eV": {"B": -1.32, "N": -1.32, "Sc": -1.71, "P": -1.71}, "cells": [{"contact_face": "(100)", "contact_strains_percent": [1.9, -3.9], "area_angstrom2": 55.4, "formula": "B96N96P24Sc24", "electron_barrier_eV": 3.27, "hole_barrier_eV": 2.51, "interface_energy_J_per_m2": 2.83, "k_mesh": [4, 4, 1], "largest_force_eV_per_angstrom": 0.338, "relaxation_settled": true, "thickest_mixed_layer_angstrom": 0.0, "contact_atoms": 48, "contact_atoms_over_3.6_angstrom_from_the_semiconductors": 32, "structure_from_the_learned_potential": {"lattice_angstrom": [[0.0, 7.227, 0.0], [-7.665, 0.0, 0.0], [1.917, 0.003, 36.644]], "species": ["P", "P", "P", "P", "Sc", "Sc", "Sc", "Sc", "Sc", "Sc", "P", "P", "P", "P", "Sc", "Sc", "N", "N", "B", "B", "B", "B", "N", "N", "N", "N", "B", "B", "B", "B", "N", "N", "N", "N", "B", "B", "B", "B", "N", "N", "N", "N", "B", "B", "B", "B", "N", "N", "N", "N", "B", "B", "B", "B", "N", "N", "N", "N", "B", "B", "B", "B", "N", "N", "B", "B", "B", "N", "B", "N", "N", "N", "N", "N", "B", "B", "N", "N", "N", "N", "N", "N", "B", "B", "B", "B", "B", "B", "N", "N", "N", "N", "N", "N", "B", "B", "B", "B", "B", "B", "N", "N", "N", "N", "N", "N", "B", "B", "B", "B", "B", "B", "N", "N", "N", "N", "N", "N", "B", "B", "B", "B", "B", "B", "N", "N", "N", "N", "N", "N", "B", "B", "B", "B", "B", "B", "N", "N", "N", "N", "N", "N", "B", "B", "B", "B", "B", "B", "B", "N", "N", "N", "N", "B", "N", "N", "B", "B", "B", "B", "N", "N", "B", "B", "B", "B", "N", "N", "N", "N", "B", "B", "B", "B", "N", "N", "N", "N", "B", "B", "B", "B", "N", "N", "N", "N", "B", "B", "B", "B", "N", "N", "N", "N", "B", "B", "B", "B", "N", "N", "N", "N", "B", "B", "B", "B", "N", "N", "Sc", "Sc", "P", "P", "P", "P", "Sc", "Sc", "Sc", "Sc", "Sc", "Sc", "P", "P", "P", "P", "Sc", "P", "Sc", "P", "Sc", "P", "Sc", "P", "Sc", "P", "Sc", "P", "Sc", "P", "Sc", "P"], "cartesian_positions_angstrom": [[-7.665, 2.988, -14.414], [-7.665, 6.601, -14.414], [-3.831, 3.001, -14.263], [-3.831, 6.614, -14.263], [-1.916, 1.193, -14.287], [-5.747, 4.806, -14.277], [-5.747, 1.193, -14.277], [-1.916, 4.807, -14.287], [-7.664, 6.565, -11.795], [-7.665, 2.951, -11.794], [-5.81, 4.752, -11.605], [-5.81, 1.14, -11.605], [-1.853, 1.139, -11.606], [-1.853, 4.753, -11.607], [-3.829, 2.995, -11.532], [-3.83, 6.608, -11.533], [-7.666, 6.267, -9.608], [-7.667, 2.65, -9.608], [-6.343, 1.867, -9.581], [-6.345, 5.479, -9.584], [-1.322, 1.86, -9.587], [-1.32, 5.477, -9.589], [-5.052, 2.668, -9.494], [-2.611, 6.28, -9.502], [-5.055, 6.28, -9.496], [-2.61, 2.669, -9.499], [-3.83, 1.965, -9.212], [-3.833, 5.58, -9.214], [-7.664, 3.59, -8.368], [-7.666, -0.02, -8.369], [-6.385, 0.87, -8.352], [-6.384, 4.486, -8.352], [-1.281, 4.488, -8.354], [-1.286, 0.868, -8.355], [-2.543, 3.606, -8.275], [-5.114, 3.612, -8.275], [-5.121, -0.008, -8.273], [-2.551, -0.006, -8.282], [-3.837, 0.864, -8.242], [-3.827, 4.482, -8.243], [-0.001, 6.306, -7.051], [-7.668, 2.693, -7.049], [-6.394, 1.794, -7.038], [-1.274, 5.406, -7.035], [-6.39, 5.405, -7.034], [-1.272, 1.787, -7.037], [-2.55, 2.694, -6.996], [-5.12, 2.7, -6.996], [-5.112, 6.307, -6.993], [-2.55, 6.315, -6.999], [-3.837, 1.809, -6.954], [-3.827, 5.42, -6.951], [-7.666, -0.01, -5.76], [0.003, 3.602, -5.759], [-6.395, 0.895, -5.759], [-1.276, 0.893, -5.755], [-6.387, 4.505, -5.757], [-1.272, 4.508, -5.755], [-5.113, 3.603, -5.727], [-5.121, -0.01, -5.725], [-2.547, -0.011, -5.728], [-2.542, 3.6, -5.727], [-3.833, 0.891, -5.728], [-3.827, 4.504, -5.726], [-6.389, 5.412, -4.47], [-6.391, 1.804, -4.471], [-1.269, 5.416, -4.468], [-7.66, 6.32, -4.476], [-1.273, 1.802, -4.469], [-0.002, 2.706, -4.476], [-2.548, 6.319, -4.458], [-5.112, 2.706, -4.458], [-5.114, 6.315, -4.456], [-2.551, 2.705, -4.456], [-3.831, 1.804, -4.456], [-3.828, 5.419, -4.457], [-1.278, 4.517, -3.194], [-1.278, 0.903, -3.194], [-6.387, 4.517, -3.194], [-6.387, 0.903, -3.194], [-3.832, 4.517, -3.194], [-3.832, 0.903, -3.194], [0.0, 0.0, -3.194], [0.0, 3.613, -3.194], [-5.11, 0.0, -3.194], [-5.11, 3.613, -3.194], [-2.555, 0.0, -3.194], [-2.555, 3.613, -3.194], [0.0, 6.323, -1.916], [0.0, 2.71, -1.916], [-5.11, 6.323, -1.916], [-5.11, 2.71, -1.916], [-2.555, 6.323, -1.916], [-2.555, 2.71, -1.916], [-6.387, 1.807, -1.916], [-6.387, 5.42, -1.916], [-3.832, 1.807, -1.916], [-3.832, 5.42, -1.916], [-1.278, 1.807, -1.916], [-1.278, 5.42, -1.916], [-6.387, 0.903, -0.639], [-6.387, 4.517, -0.639], [-3.832, 0.903, -0.639], [-3.832, 4.517, -0.639], [-1.278, 0.903, -0.639], [-1.278, 4.517, -0.639], [-5.11, 3.613, -0.639], [-5.11, 7.227, -0.639], [-2.555, 3.613, -0.639], [-2.555, 7.227, -0.639], [0.0, 3.613, -0.639], [0.0, 7.227, -0.639], [-5.11, 2.71, 0.639], [-5.11, 6.323, 0.639], [-2.555, 2.71, 0.639], [-2.555, 6.323, 0.639], [-7.665, 2.71, 0.639], [-7.665, 6.323, 0.639], [-3.832, 5.42, 0.639], [-3.832, 1.807, 0.639], [-1.278, 5.42, 0.639], [-1.278, 1.807, 0.639], [-6.387, 5.42, 0.639], [-6.387, 1.807, 0.639], [-3.832, 4.517, 1.916], [-3.832, 0.903, 1.916], [-1.278, 4.517, 1.916], [-1.278, 0.903, 1.916], [-6.387, 4.517, 1.916], [-6.387, 0.903, 1.916], [-2.555, 0.0, 1.916], [-2.555, 3.613, 1.916], [0.0, 0.0, 1.916], [0.0, 3.613, 1.916], [-5.11, 0.0, 1.916], [-5.11, 3.613, 1.916], [-2.555, 6.323, 3.194], [-2.555, 2.71, 3.194], [0.0, 6.323, 3.194], [0.0, 2.71, 3.194], [-5.11, 6.323, 3.194], [-5.11, 2.71, 3.194], [-1.278, 1.807, 3.194], [-1.278, 5.42, 3.194], [-6.387, 1.807, 3.194], [-6.387, 5.42, 3.194], [-3.832, 1.807, 3.194], [-3.832, 5.42, 3.194], [0.0, 0.002, 4.452], [-1.274, 4.515, 4.461], [-6.389, 4.518, 4.462], [-1.283, 0.9, 4.459], [-6.388, 0.907, 4.465], [-7.662, 3.607, 4.459], [-3.833, 4.512, 4.473], [-3.834, 0.899, 4.474], [-2.559, -0.002, 4.467], [-5.11, 3.617, 4.463], [-5.11, 0.002, 4.464], [-2.554, 3.615, 4.467], [0.002, 6.322, 5.724], [-7.666, 2.696, 5.729], [-1.291, 1.804, 5.724], [-1.284, 5.425, 5.722], [-6.379, 5.42, 5.728], [-6.374, 1.804, 5.735], [-2.556, 6.328, 5.759], [-5.106, 6.321, 5.75], [-5.106, 2.713, 5.752], [-2.564, 2.709, 5.755], [-3.827, 5.42, 5.749], [-3.835, 1.801, 5.755], [-7.668, 3.619, 6.951], [-0.002, 0.01, 6.95], [-1.285, 0.903, 6.996], [-6.385, 4.51, 6.994], [-1.282, 4.518, 6.989], [-6.382, 0.896, 7.002], [-2.559, -0.006, 7.041], [-5.101, -0.008, 7.032], [-2.558, 3.613, 7.032], [-5.102, 3.609, 7.035], [-3.831, 4.514, 7.041], [-3.83, 0.9, 7.051], [-7.666, 6.296, 8.239], [-0.0, 2.687, 8.245], [-1.286, 1.818, 8.275], [-6.379, 5.427, 8.273], [-1.283, 5.423, 8.275], [-6.379, 1.817, 8.276], [-5.113, 6.302, 8.352], [-2.544, 6.304, 8.358], [-2.551, 2.696, 8.349], [-5.117, 2.697, 8.357], [-3.826, 5.409, 8.367], [-3.833, 1.802, 8.37], [-7.666, 0.169, 9.209], [-7.663, 3.786, 9.213], [-1.223, 0.871, 9.492], [-6.446, 0.873, 9.493], [-6.442, 4.488, 9.495], [-1.221, 4.484, 9.497], [-2.516, 3.688, 9.584], [-2.518, 0.074, 9.588], [-5.154, 0.069, 9.588], [-5.151, 3.687, 9.592], [-3.838, 0.865, 9.61], [-3.834, 4.479, 9.612], [-7.665, 1.199, 11.53], [-7.664, 4.812, 11.532], [-5.684, 6.572, 11.602], [-1.976, 2.96, 11.607], [-1.976, 6.572, 11.61], [-5.684, 2.958, 11.603], [-3.829, 1.161, 11.795], [-3.829, 4.775, 11.796], [-1.916, 3.009, 14.284], [-1.916, 6.622, 14.285], [-5.75, 6.622, 14.276], [-5.75, 3.009, 14.276], [-7.666, 1.203, 14.262], [-7.665, 4.817, 14.263], [-3.833, 4.804, 14.415], [-3.833, 1.191, 14.414], [-3.827, 4.805, 17.021], [-5.754, 2.998, 16.967], [-7.667, 4.806, 16.966], [-1.908, 2.999, 16.987], [-3.827, 1.192, 17.021], [-5.754, 6.612, 16.966], [-7.667, 1.193, 16.966], [-1.908, 6.612, 16.987], [-1.91, 2.998, 19.677], [-3.824, 1.19, 19.678], [-5.751, 2.996, 19.624], [-7.671, 1.19, 19.657], [-1.91, 6.611, 19.677], [-3.824, 4.803, 19.678], [-5.751, 6.609, 19.624], [-7.671, 4.803, 19.657]]}, "structure_relaxed_in_r2scan": {"lattice_angstrom": [[0.0, 7.227, 0.0], [-7.665, 0.0, 0.0], [1.919, -0.006, 36.7]], "species": ["P", "P", "P", "P", "Sc", "Sc", "Sc", "Sc", "Sc", "Sc", "P", "P", "P", "P", "Sc", "Sc", "N", "N", "B", "B", "B", "B", "N", "N", "N", "N", "B", "B", "B", "B", "N", "N", "N", "N", "B", "B", "B", "B", "N", "N", "N", "N", "B", "B", "B", "B", "N", "N", "N", "N", "B", "B", "B", "B", "N", "N", "N", "N", "B", "B", "B", "B", "N", "N", "B", "B", "B", "N", "B", "N", "N", "N", "N", "N", "B", "B", "N", "N", "N", "N", "N", "N", "B", "B", "B", "B", "B", "B", "N", "N", "N", "N", "N", "N", "B", "B", "B", "B", "B", "B", "N", "N", "N", "N", "N", "N", "B", "B", "B", "B", "B", "B", "N", "N", "N", "N", "N", "N", "B", "B", "B", "B", "B", "B", "N", "N", "N", "N", "N", "N", "B", "B", "B", "B", "B", "B", "N", "N", "N", "N", "N", "N", "B", "B", "B", "B", "B", "B", "B", "N", "N", "N", "N", "B", "N", "N", "B", "B", "B", "B", "N", "N", "B", "B", "B", "B", "N", "N", "N", "N", "B", "B", "B", "B", "N", "N", "N", "N", "B", "B", "B", "B", "N", "N", "N", "N", "B", "B", "B", "B", "N", "N", "N", "N", "B", "B", "B", "B", "N", "N", "N", "N", "B", "B", "B", "B", "N", "N", "Sc", "Sc", "P", "P", "P", "P", "Sc", "Sc", "Sc", "Sc", "Sc", "Sc", "P", "P", "P", "P", "Sc", "P", "Sc", "P", "Sc", "P", "Sc", "P", "Sc", "P", "Sc", "P", "Sc", "P", "Sc", "P"], "cartesian_positions_angstrom": [[-7.666, 3.03, -14.416], [-7.666, 6.643, -14.416], [-3.832, 3.042, -14.264], [-3.832, 6.656, -14.263], [-1.914, 1.233, -14.328], [-5.752, 4.846, -14.32], [-5.752, 1.232, -14.321], [-1.914, 4.846, -14.327], [-7.666, 6.574, -11.783], [-7.667, 2.96, -11.782], [-5.822, 4.771, -11.612], [-5.822, 1.159, -11.614], [-1.846, 1.158, -11.618], [-1.845, 4.773, -11.614], [-3.831, 3.025, -11.489], [-3.833, 6.638, -11.488], [-7.666, 6.284, -9.61], [-7.665, 2.668, -9.609], [-6.341, 1.881, -9.593], [-6.349, 5.487, -9.593], [-1.317, 1.872, -9.594], [-1.321, 5.493, -9.59], [-5.046, 2.688, -9.509], [-2.618, 6.298, -9.508], [-5.05, 6.292, -9.505], [-2.614, 2.679, -9.507], [-3.833, 1.977, -9.208], [-3.832, 5.59, -9.204], [-7.668, 3.607, -8.378], [-7.662, -0.008, -8.378], [-6.381, 0.889, -8.358], [-6.385, 4.501, -8.353], [-1.285, 4.502, -8.352], [-1.282, 0.886, -8.354], [-2.551, 3.622, -8.295], [-5.121, 3.622, -8.295], [-5.115, 0.008, -8.294], [-2.549, 0.008, -8.294], [-3.831, 0.88, -8.257], [-3.838, 4.49, -8.252], [-0.002, 6.318, -7.049], [-7.663, 2.7, -7.052], [-6.393, 1.807, -7.047], [-1.268, 5.422, -7.043], [-6.402, 5.418, -7.042], [-1.269, 1.806, -7.043], [-2.549, 2.713, -6.995], [-5.115, 2.714, -6.997], [-5.122, 6.323, -6.997], [-2.547, 6.325, -6.997], [-3.833, 1.818, -6.966], [-3.833, 5.434, -6.965], [-7.665, -0.009, -5.764], [0.003, 3.603, -5.767], [-6.391, 0.902, -5.762], [-1.274, 0.901, -5.758], [-6.388, 4.513, -5.758], [-1.272, 4.513, -5.759], [-5.115, 3.613, -5.731], [-5.118, -0.002, -5.731], [-2.548, 0.0, -5.734], [-2.547, 3.611, -5.728], [-3.834, 0.906, -5.726], [-3.83, 4.516, -5.73], [-6.387, 5.418, -4.474], [-6.395, 1.806, -4.475], [-1.274, 5.423, -4.474], [-7.66, 6.32, -4.472], [-1.272, 1.804, -4.473], [-0.002, 2.709, -4.473], [-2.556, 6.323, -4.463], [-5.113, 2.705, -4.462], [-5.108, 6.319, -4.461], [-2.549, 2.705, -4.459], [-3.831, 1.808, -4.457], [-3.831, 5.418, -4.46], [-1.278, 4.517, -3.194], [-1.278, 0.903, -3.194], [-6.387, 4.517, -3.194], [-6.387, 0.903, -3.194], [-3.832, 4.517, -3.194], [-3.832, 0.903, -3.194], [0.0, 0.0, -3.194], [0.0, 3.613, -3.194], [-5.11, 0.0, -3.194], [-5.11, 3.613, -3.194], [-2.555, 0.0, -3.194], [-2.555, 3.613, -3.194], [0.0, 6.323, -1.916], [0.0, 2.71, -1.916], [-5.11, 6.323, -1.916], [-5.11, 2.71, -1.916], [-2.555, 6.323, -1.916], [-2.555, 2.71, -1.916], [-6.387, 1.807, -1.916], [-6.387, 5.42, -1.916], [-3.832, 1.807, -1.916], [-3.832, 5.42, -1.916], [-1.278, 1.807, -1.916], [-1.278, 5.42, -1.916], [-6.387, 0.903, -0.639], [-6.387, 4.517, -0.639], [-3.832, 0.903, -0.639], [-3.832, 4.517, -0.639], [-1.278, 0.903, -0.639], [-1.278, 4.517, -0.639], [-5.11, 3.613, -0.639], [-5.11, 7.227, -0.639], [-2.555, 3.613, -0.639], [-2.555, 7.227, -0.639], [0.0, 3.613, -0.639], [0.0, 7.227, -0.639], [-5.11, 2.71, 0.639], [-5.11, 6.323, 0.639], [-2.555, 2.71, 0.639], [-2.555, 6.323, 0.639], [-7.665, 2.71, 0.639], [-7.665, 6.323, 0.639], [-3.832, 5.42, 0.639], [-3.832, 1.807, 0.639], [-1.278, 5.42, 0.639], [-1.278, 1.807, 0.639], [-6.387, 5.42, 0.639], [-6.387, 1.807, 0.639], [-3.832, 4.517, 1.916], [-3.832, 0.903, 1.916], [-1.278, 4.517, 1.916], [-1.278, 0.903, 1.916], [-6.387, 4.517, 1.916], [-6.387, 0.903, 1.916], [-2.555, 0.0, 1.916], [-2.555, 3.613, 1.916], [0.0, 0.0, 1.916], [0.0, 3.613, 1.916], [-5.11, 0.0, 1.916], [-5.11, 3.613, 1.916], [-2.555, 6.323, 3.194], [-2.555, 2.71, 3.194], [0.0, 6.323, 3.194], [0.0, 2.71, 3.194], [-5.11, 6.323, 3.194], [-5.11, 2.71, 3.194], [-1.278, 1.807, 3.194], [-1.278, 5.42, 3.194], [-6.387, 1.807, 3.194], [-6.387, 5.42, 3.194], [-3.832, 1.807, 3.194], [-3.832, 5.42, 3.194], [-0.0, -0.002, 4.461], [-1.276, 4.518, 4.466], [-6.386, 4.514, 4.462], [-1.28, 0.898, 4.458], [-6.39, 0.904, 4.463], [-7.665, 3.61, 4.462], [-3.837, 4.514, 4.473], [-3.834, 0.898, 4.471], [-2.56, -0.001, 4.472], [-5.108, 3.61, 4.474], [-5.111, 0.002, 4.472], [-2.559, 3.617, 4.472], [0.003, 6.321, 5.727], [-7.67, 2.709, 5.728], [-1.287, 1.803, 5.73], [-1.28, 5.416, 5.743], [-6.384, 5.41, 5.739], [-6.387, 1.805, 5.736], [-2.556, 6.316, 5.751], [-5.11, 6.314, 5.752], [-5.108, 2.7, 5.756], [-2.562, 2.703, 5.752], [-3.832, 5.411, 5.762], [-3.834, 1.792, 5.763], [-7.67, 3.622, 6.963], [-0.0, 0.014, 6.958], [-1.284, 0.905, 6.996], [-6.387, 4.511, 7.006], [-1.284, 4.517, 7.006], [-6.383, 0.906, 7.001], [-2.557, -0.009, 7.04], [-5.11, -0.008, 7.042], [-2.559, 3.608, 7.04], [-5.105, 3.609, 7.041], [-3.831, 4.504, 7.042], [-3.833, 0.883, 7.045], [-7.669, 6.307, 8.247], [-0.001, 2.689, 8.253], [-1.284, 1.82, 8.288], [-6.39, 5.431, 8.294], [-1.284, 5.433, 8.294], [-6.385, 1.818, 8.292], [-5.119, 6.302, 8.359], [-2.553, 6.307, 8.36], [-2.552, 2.694, 8.357], [-5.118, 2.691, 8.356], [-3.834, 5.409, 8.372], [-3.834, 1.794, 8.372], [-7.664, 0.172, 9.206], [-7.667, 3.784, 9.208], [-1.213, 0.883, 9.502], [-6.452, 0.884, 9.506], [-6.449, 4.49, 9.505], [-1.215, 4.497, 9.507], [-2.512, 3.689, 9.592], [-2.512, 0.075, 9.594], [-5.156, 0.074, 9.592], [-5.149, 3.684, 9.594], [-3.834, 0.866, 9.611], [-3.832, 4.484, 9.613], [-7.665, 1.218, 11.489], [-7.664, 4.831, 11.49], [-5.675, 6.578, 11.616], [-1.987, 2.966, 11.618], [-1.987, 6.577, 11.619], [-5.675, 2.964, 11.616], [-3.83, 1.154, 11.784], [-3.83, 4.768, 11.786], [-1.917, 3.037, 14.328], [-1.917, 6.65, 14.328], [-5.745, 6.65, 14.32], [-5.745, 3.037, 14.321], [-7.664, 1.233, 14.262], [-7.664, 4.847, 14.263], [-3.83, 4.834, 14.417], [-3.83, 1.221, 14.416], [-3.828, 4.837, 17.038], [-5.753, 3.032, 16.997], [-7.665, 4.839, 16.995], [-1.908, 3.032, 17.016], [-3.828, 1.224, 17.038], [-5.753, 6.645, 16.996], [-7.665, 1.226, 16.995], [-1.908, 6.646, 17.016], [-1.912, 3.031, 19.704], [-3.824, 1.224, 19.702], [-5.748, 3.029, 19.662], [-7.669, 1.224, 19.682], [-1.912, 6.644, 19.704], [-3.824, 4.837, 19.703], [-5.748, 6.642, 19.661], [-7.669, 4.837, 19.683]]}}], "run_times": ["structure search with the learned potential PET-MAD, 5 runs (156 to 240 atoms): 819 to 1,283 s each on 16 vCPUs (AMD EPYC, Intel Xeon).", "r²SCAN relaxation in our DFT code (240 atoms): 196 s on 16 vCPUs (AMD EPYC).", "r²SCAN single point in our DFT code (240 atoms): 570 s on 16 vCPUs (Intel Xeon)."]}